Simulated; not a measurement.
{"formula": "In3GaO6", "space_group": "Cmc2_1", "property": "quasiparticle band gap", "method": {"name": "G₀W₀ from r²SCAN, without phonons or spin–orbit coupling, but for the values that name the coupling", "program": "dft", "known_error": "In our tests on 25 oxides such as SnO₂, CaO and LaAlO₃, G₀W₀ from r²SCAN missed 12 measured band gaps by 0.4 eV on average, either way, and lay 0.3 above 13 edges of absorption."}, "notes": ["For the gap with spin–orbit coupling, each band edge is moved as the coupling moves it in r²SCAN.", "Excitons absorb light below this gap: by some tens of meV in a covalent semiconductor, by up to several tenths of an eV in an oxide, and by 1 to 4 eV where molecular ions or separate groups, such as NO₂⁻ or VO₄³⁻, hold them.", "The DFT code gives the quasiparticle levels, and our own scripts extrapolate them in plane waves and k-points and interpolate them onto a denser mesh of k-points.", "Coordinates of k are in the reciprocal axes of the conventional cell."], "caution": "Some of these results are doubtful; see the notes after them.", "values": {"band_gap_eV": 2.46, "gap_type": "direct, or nearly so", "valence_top_at": "Γ", "conduction_bottom_at": "Γ", "least_direct_gap_eV": 2.46, "numerical_error_eV": 0.08, "quasiparticle_weight_at_valence_top": 0.76, "quasiparticle_weight_at_conduction_bottom": 0.83, "gap_between_the_same_states_in_r²SCAN_eV": 1.31, "gap_between_the_same_states_with_bare_exchange_eV": 9.7, "band_gap_with_spin_orbit_eV": 2.47, "least_direct_gap_with_spin_orbit_eV": 2.47}, "structure": {"cell": {"a": 8.538, "b": 10.866, "c": 5.226}, "sites": [["In", "4a", 0, 0.1008, 0], ["In", "8b", 0.1937, 0.3929, 0.0565], ["Ga", "4a", 0, 0.3061, 0.5945], ["O", "4a", 0, 0.2938, 0.2469], ["O", "4a", 0, 0.4512, 0.7831], ["O", "8b", 0.1588, 0.2278, 0.7785], ["O", "8b", 0.1634, 0.0256, 0.2713]], "relaxed_in": "r²SCAN", "starting_structure": "a calculated one from the Alexandria database"}, "ground_state": {"method": "r²SCAN", "program": "dft", "energy_above_hull_meV_per_atom": 83, "band_gap_eV": 1.31, "magnetic_order": "none"}, "notes_on_the_results": {"notes": ["Other k-points, in another valley or along a flat band, lie so near an edge in energy that whether the gap is direct is too close to tell. Taken at face value, the valence band is 0.02 eV lower at the zone-boundary point k = (0.5, 0.5, 0) than at Γ.", "On 64 k-points, with the screening and the empty bands cut off at 100 eV, G₀W₀'s gap is an unconverged 1.99 eV. Extrapolating the mesh, from 32 and 64 points, changes that by −0.01 eV. Extrapolating the basis, by runs with harder PAW files and cutoffs of up to 260 eV on a coarser mesh, and by a remainder that is fitted to higher cutoffs in small cells, changes it by +0.48 eV. The numerical error is about ±0.08 eV, mostly from the basis.", "Spin–orbit coupling changes r²SCAN's gap by under 0.02 eV.", "The remaining notes are on the crystal's structure and ground state.", "Another structure of this formula, one from Alexandria in space group R-3, lies 64 meV per atom below the crystal."]}, "run_times": {"this_property": ["G₀W₀@r²SCAN quasiparticle energies with their ground state, 2 runs (20 atoms): 32 s (2 k-points, 2,428 bands, 260 eV screening cutoff) and 36 s (32 k-points, 638 bands, 100 eV screening cutoff) on 16 vCPUs.", "G₀W₀@r²SCAN quasiparticle energies with their ground state (20 atoms, 64 k-points, 638 bands, 100 eV screening cutoff): 57 s on 60 vCPUs (Intel Xeon).", "G₀W₀@r²SCAN quasiparticle energies with their ground state, 3 runs (20 atoms, 2 k-points): from 15 s (638 bands, 100 eV screening cutoff) to 50 s (1,287 bands, 165 eV screening cutoff) on 4 vCPUs (AMD EPYC), summing to 1.7 min.", "r²SCAN single point with band energies (20 atoms, 48 k-points, bands at 14 k-points): 16 s on 4 vCPUs (AMD EPYC).", "r²SCAN+SOC single point with band energies (20 atoms, 48 k-points, with a search for the band edges over many further k-points): 20 s on 16 vCPUs (AMD EPYC).", "Together these used 88 vCPU-minutes."]}}